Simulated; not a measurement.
{"formula": "CrMnFe2N", "space_group": "P4/mmm", "property": "magnetic ground state among collinear orders", "method": {"name": "r²SCAN", "program": "dft", "known_error": "On metals of V to Ni other than oxides and halides in our tests, it told rightly whether a magnet has a net moment or is an antiferromagnet in 82 of 96, made strong magnets' net moments 14% too large on average, and gave moments to 13 of 22 that have no magnetic order. Its competing phases and elements may have used any of our builds. Put on one zero, their energies agreed within 0.13 meV per atom in nine of ten, but about one magnetic run in fifty ended in another state."}, "notes": ["The moments are spins alone, and a site's is that within a sphere whose radius is about 0.4 of its atom's shortest bond.", "Moments that are too large can reverse the polarisation's sign, as they do in iron.", "In our tests r²SCAN made most magnetic metals' net moments too large, a few by over half. A weak moment can be several times too large, and even a large one may not be real.", "r²SCAN puts the magnetic metals Cr, Fe and Co too low in energy beside many of their compounds, so this crystal's energy above the hull may be too high."], "caution": "Some of these results are doubtful; see the notes after them.", "structure": {"cell": {"a": 3.821, "c": 3.939}, "sites": [["Cr", "1a", 0, 0, 0], ["Mn", "1c", 0.5, 0.5, 0], ["Fe", "2e", 0, 0.5, 0.5], ["N", "1b", 0, 0, 0.5]], "relaxed_in": "r²SCAN", "starting_structure": "a calculated one from the Alexandria database"}, "values": {"magnetic_order": "ferrimagnetic", "kind_of_order_is_decided_in_this_method": true, "net_moment_μB_per_formula_unit": 5.33, "magnetisation_T": 1.08, "site_moments_μB": {"Cr": -2.49, "Mn": 3.66, "Fe": 2.26, "N": 0.12}, "spin_polarisation_at_fermi_level_percent": -64, "list_of_orders": [{"order": "the ground state's order (spins opposed in all of the Cr–Mn pairs at 2.71 Å, none of the Fe–Fe pairs at 2.71 Å, all of the Cr–Fe pairs at 2.74 Å, none of the bridged Fe–Fe pairs at 3.83 Å and none of the Cr–Cr pairs at 3.93 Å)", "energy_meV_per_magnetic_atom": 0}, {"order": "spins opposed in all of the Cr–Mn pairs at 2.71 Å, none of the Fe–Fe pairs at 2.71 Å, half of the Cr–Fe pairs at 2.74 Å, none of the bridged Fe–Fe pairs at 3.83 Å and all of the Cr–Cr pairs at 3.93 Å", "energy_meV_per_magnetic_atom": 66}, {"order": "spins opposed in all of the Cr–Mn pairs at 2.71 Å, all of the Fe–Fe pairs at 2.71 Å, half of the Cr–Fe pairs at 2.74 Å, none of the bridged Fe–Fe pairs at 3.83 Å and all of the Cr–Cr pairs at 3.93 Å", "energy_meV_per_magnetic_atom": 97}, {"order": "Cr and Fe opposed to Mn (spins opposed in all of the Cr–Mn pairs at 2.71 Å, none of the Fe–Fe pairs at 2.71 Å, none of the Cr–Fe pairs at 2.74 Å, none of the bridged Fe–Fe pairs at 3.83 Å and none of the Cr–Cr pairs at 3.93 Å)", "energy_meV_per_magnetic_atom": 141}, {"order": "spins opposed in half of the Cr–Mn pairs at 2.71 Å, half of the Fe–Fe pairs at 2.71 Å, half of the Cr–Fe pairs at 2.74 Å, all of the bridged Fe–Fe pairs at 3.83 Å and all of the Cr–Cr pairs at 3.93 Å", "energy_meV_per_magnetic_atom": 176}, {"order": "Cr and Mn opposed to Fe (spins opposed in none of the Cr–Mn pairs at 2.71 Å, none of the Fe–Fe pairs at 2.71 Å, all of the Cr–Fe pairs at 2.74 Å, none of the bridged Fe–Fe pairs at 3.83 Å and none of the Cr–Cr pairs at 3.93 Å)", "energy_meV_per_magnetic_atom": 229}]}, "ground_state": {"method": "r²SCAN", "program": "dft", "energy_above_hull_meV_per_atom": 206}, "notes_on_the_results": {"notes": ["By their coarse meshes of k-points, the list's energies can be several meV off.", "The polarisation is averaged over about 0.1 eV, and is negative since it favours the minority spin.", "Spins are opposed in all of the Cr–Mn pairs at 2.70 Å and in none of the Fe–Fe pairs at 2.70 Å. The pairs that N bridges at over 140° are Fe–N–Fe at 3.82 Å (180°), all parallel; and Cr–N–Cr at 3.94 Å (180°), all parallel.", "This is the lowest state found from 17 collinear starts. The list's distances and energies, per Cr or Mn or Fe atom, are from rougher runs with fewer k-points, on the structure relaxed from parallel spins. Some spins of a parallel start turned over by themselves, so there is no relaxed parallel state to compare with. The list leaves out further states, from +147 up."]}}